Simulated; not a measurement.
{"formula": "BaSrZrNbO6", "space_group": "F-43m", "property": "relaxed structure and formation energy", "method": {"name": "r²SCAN", "program": "dft", "known_error": "On oxides and halides in our tests, it missed measured formation enthalpies by 0.07 eV per atom and volumes by 1% on average. Its competing phases and elements may have used any of our builds. Put on one zero, their energies agreed within 0.13 meV per atom in nine of ten, but about one magnetic run in fifty ended in another state."}, "notes": ["A learned potential took the relaxation's first steps, and DFT finished it. No distortion of lower symmetry was looked for, except any that an order of spins or orbitals brings, so the crystal may be unstable against one.", "The hull is built from a list of measured and predicted phases of these elements, in the same method. Most of those were relaxed by a learned potential and then loosely by DFT, which in a few left the potential's cell as it was.", "In our tests the cohesive energies of 22 transition metals missed by 0.4 eV per atom on average, and a compound carries its elements' errors in proportion.", "The states at the Fermi level are averaged over about 0.1 eV.", "Our list of phases has no other structure of this formula, so none was compared.", "The relaxed crystal is itself among the listed phases, one from the Materials Project."], "values": {"formation_energy_eV_per_atom": -3.312, "energy_above_hull_meV_per_atom": 42, "cohesive_energy_eV_per_atom": 6.61, "band_gap_eV": 0.0, "states_at_fermi_level_per_eV_per_atom": 0.22, "unenhanced_sommerfeld_coefficient_mJ_per_K2_per_mol_of_atoms": 0.52, "density_g_per_cm3": 5.99, "volume_Å3_per_atom": 14.01, "magnetic_order": "none", "dimensions_of_bonding": 3, "is_polar": false, "nearest_neighbours_Å": {"Nb–O": 2.02, "Zr–O": 2.1, "Ba–O": 2.92, "Sr–O": 2.92}, "neighbours": {"Ba": "12 O at 2.92 Å [BaO₁₂ cuboctahedron]", "Sr": "12 O at 2.92 Å [SrO₁₂ cuboctahedron]", "Zr": "6 O at 2.10 Å [ZrO₆ octahedron]", "Nb": "6 O at 2.02 Å [NbO₆ octahedron]", "O": "1 Nb at 2.02 Å, 1 Zr at 2.10 Å (Nb–O–Zr 180°), 2 Sr at 2.92 Å and 2 Ba at 2.92 Å"}, "shortest_distances_of_other_pairs_Å": {"Ba–Zr": 3.57, "Ba–Nb": 3.57, "Sr–Zr": 3.57, "Sr–Nb": 3.57}, "lowest_mixture_of_other_formulas": [{"formula": "BaNbO3", "space_group": "Pm-3m", "share_of_atoms": 0.5, "formation_energy_eV_per_atom": -3.116, "structure_is_from": "the Materials Project"}, {"formula": "SrZrO3", "space_group": "Pnma", "share_of_atoms": 0.5, "formation_energy_eV_per_atom": -3.592, "structure_is_from": "the Materials Project"}], "energy_above_that_mixture_meV_per_atom": 42}, "structure": {"cell": {"a": 8.245}, "sites": [["Ba", "4a", 0, 0, 0], ["Sr", "4b", 0.5, 0.5, 0.5], ["Zr", "4c", 0.25, 0.25, 0.25], ["Nb", "4d", 0.75, 0.75, 0.75], ["O", "24g", 0.5047, 0.25, 0.25]], "relaxed_in": "r²SCAN", "before_relaxation": {"source": "a calculated one from the Materials Project", "space_group": "F-43m", "cell": {"a": 8.348}, "sites": [["Ba", "4a", 0, 0, 0], ["Sr", "4b", 0.5, 0.5, 0.5], ["Zr", "4c", 0.25, 0.25, 0.25], ["Nb", "4d", 0.75, 0.75, 0.75], ["O", "24g", 0.5043, 0.25, 0.25]]}}, "notes_on_the_results": {"notes": ["Through its 12 O, Ba shares faces with 6 Sr, 4 Zr and 4 Nb, and corners with 12 Ba. Through its 12 O, Sr shares faces with 6 Ba, 4 Zr and 4 Nb, and corners with 12 Sr. Through its 6 O, Zr shares faces with 4 Ba and 4 Sr, and corners with 6 Nb. Through its 6 O, Nb shares faces with 4 Ba and 4 Sr, and corners with 6 Zr.", "The formation energy is relative to bcc Ba, fcc Sr (ferromagnetic in r²SCAN, unlike the real metal; the moments lower that metal by about 8 meV per Sr atom), ω-Zr (lower in r²SCAN than its usual form), bcc Nb and O₂ molecules.", "No lower state came from starting with parallel or opposed spins. The first, coarse run had moments, which died in the relaxation."]}, "run_times": {"relaxation_and_ground_state": ["The learned potential PET-MAD, first guess at the structure, which DFT may not use (10 atoms): 15 s on 4 vCPUs (AMD EPYC).", "r²SCAN single point, 2 runs (10 atoms): 8 s (4×4×4 k-mesh, spin-polarised) and 14 s (9×9×9 k-mesh) on 4 vCPUs (Intel Xeon).", "r²SCAN relaxation, 2 runs (10 atoms, 7×7×7 k-mesh, spin-polarised, 4 steps): 21 s each on 4 vCPUs (Intel Xeon).", "r²SCAN single point, 8 runs (light settings): from 7 s (10 atoms, 6×6×6 k-mesh, spin-polarised) to 34 s (20 atoms, 108 k-points, spin-polarised) on 4 vCPUs (AMD EPYC), summing to 2.5 min.", "r²SCAN single point, 2 runs (20 atoms, 108 k-points, spin-polarised, light settings): 11 to 12 s each on 16 vCPUs (AMD EPYC).", "r²SCAN single point with band energies (10 atoms, 7×7×7 k-mesh, bands at 68 k-points): 13 s on 4 vCPUs (AMD EPYC 9R45).", "Together these used 22 vCPU-minutes."]}}